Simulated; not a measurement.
{"formula": "Cu8AuSe6", "space_group": "R-3", "property": "electric field gradients and quadrupole couplings", "method": {"name": "r²SCAN", "program": "dft", "known_error": "These runs use's own PAW data, which differ from the ground state's."}, "notes": ["The gradients are for atoms at rest. Vzz is the tensor's principal value of largest size. A coupling is the size of eQVzz/h, for the isotope's tabulated quadrupole moment Q (Stone, IAEA, INDC(NDS)-0833, 2021). A site's number counts its element's sites in the structure's order.", "Spin–orbit coupling is left out, which can move the gradients at and beside Au. In our tests it moved some heavy elements' by next to nothing, and Bi's in Bi₂Se₃ by over half."], "caution": "Some of these results are doubtful; see the notes after them.", "structure": {"cell": {"a": 6.736, "c": 20.813}, "sites": [["Cu", "6c", 0, 0, 0.4352], ["Cu", "18f", 0.024, 0.2673, 0.142], ["Au", "3a", 0, 0, 0], ["Se", "18f", 0.0057, 0.6557, 0.409]], "relaxed_in": "r²SCAN", "starting_structure": "a calculated one from the Alexandria database"}, "values": {"sites": {"Cu1": {"Vzz_1e21_V_per_m2": 3.03, "asymmetry": 0.0, "isotope": "63Cu", "quadrupole_coupling_size_MHz": 16.1, "highest_NQR_line_MHz": 8.06}, "Cu2": {"Vzz_1e21_V_per_m2": 2.97, "asymmetry": 0.97, "isotope": "63Cu", "quadrupole_coupling_size_MHz": 15.8, "highest_NQR_line_MHz": 9.07}, "Au": {"Vzz_1e21_V_per_m2": -0.72, "asymmetry": 0.0, "Vzz_axis": "along c", "isotope": "197Au", "quadrupole_coupling_size_MHz": 9.53, "highest_NQR_line_MHz": 4.76}, "Se": {"Vzz_1e21_V_per_m2": 13.5, "asymmetry": 0.64}}}, "ground_state": {"method": "r²SCAN", "program": "dft", "energy_above_hull_meV_per_atom": 86, "magnetic_order": "none"}, "notes_on_the_results": {"notes": ["At Au, a coarser mesh of k-points changes the gradient by 10%.", "By Löwdin's projections in the DFT code, Au's d orbitals hold 9.58 electrons, and dxy + dx²−y² − (dxz + dyz)/2 − dz² is −0.01, with z along the axis of Vzz. These counts move charge from anions to cations, so they compare only between sites with like neighbours, and to about 0.03 electron. A positive imbalance makes Vzz more positive, but uneven p orbitals, which aren't counted, often outweigh it.", "The gradient at Au is less sure than the known error says. Those of linear gold(I) were 11 to 38% too small, and those of square-planar gold(III) up to 1.9 mm/s off, most of all where the measured one is near zero.", "At Cu1, Cu2 and Se, a coarser mesh of k-points may change the gradient by up to a quarter, or by 0.04 × 10²¹ V/m² where it is small.", "Where the asymmetry is near 1, Vzz's sign and axis say little."]}, "run_times": {"this_property": ["r²SCAN single point with electric field gradients (15 atoms, 700 k-points): 30 s on 16 vCPUs (Intel Xeon).", "r²SCAN single point with electric field gradients on a coarser k-mesh as a check (15 atoms, 432 k-points): 1.8 min on 4 vCPUs (Intel Xeon).", "r²SCAN single point (15 atoms, 432 k-points): 35 s on 16 vCPUs (Intel Xeon).", "Together these used 25 vCPU-minutes."]}}